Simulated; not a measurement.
{"title": "P₂(g) → P₂*, on InAs(001)-β2(2×4)", "sort": "adsorption of a growth species", "process": "epitaxy on InAs from the vapour, or its doping, pretreatment or contamination", "equation": "P₂(g) → P₂*", "surface": "InAs(001)-β2(2×4): two As dimers on top and one in a trench. It is clean. In the equation, * marks a group on the surface.", "molecules": ["diphosphorus"], "series": [{"series": "adsorption of a growth species, as the crystal changes (reaction: P₂(g) → P₂*; face: (001)-β2(2×4); cover: none)", "what_changes": "the crystal", "here": "InAs"}, {"series": "adsorption of a growth species, as the reaction changes (crystal: InAs; face: (001)-β2(2×4); cover: none)", "what_changes": "the reaction", "here": "P₂(g) → P₂*"}, {"series": "adsorption of a growth species, as the face changes (reaction: P₂(g) → P₂*; crystal: InAs; cover: none)", "what_changes": "the face", "here": "(001)-β2(2×4)"}], "method": {"slab": "The slab has 7 atomic layers, and was built at the bulk's r²SCAN+rVV10 lattice constants. Its lowest two layers are held, as is the underside's ending of H on three dangling bonds in four. The top's reconstruction and cover were chosen, and weren't tested against others. For this record DFT relaxed all but the 56 held atoms of the slab's 124 (In₄₄As₅₆H₂₄), in a periodic cell of 17.20 by 17.20 Å at 90° (2.96 nm²) that is 22.5 Å high.", "dft": "Plane-wave PAW DFT in our DFT code, with a cutoff of 510 eV (around which the plane waves fade out), the single k-point (0.25, 0.25), Gaussian smearing of 0.02 eV and a dipole correction. Each gas is one molecule in a box, at the same cutoff. Structures were converged on r²SCAN+rVV10's own forces, to 0.03 eV/Å unless a doubt says otherwise, by our optimiser, in which a learned potential only chooses the next point. Each energy is then a single point with a search for lower electronic states, magnetic ones included. The values in HSE06-D3(BJ), rev-vdW-DF2 and RPBE are such single points on r²SCAN+rVV10's structures, and not those methods' own minima or saddles. RPBE has no dispersion term, so can put a state that dispersion binds, as it does a large adsorbed molecule, far too high.", "search": "Where a state's sites or forms were searched, that was done with the potential PET-MAD (PET-MAD-S 1.6, learned from r²SCAN without spin), with D3(BJ) added. DFT relaxed the lowest few, and its lowest is given, passing over any that were seen to have split or swapped atoms. A lower form may exist. Further starts, with the molecule across two opened dimers, were built by rule. The potential also began with the molecule inside the surface's bonds, and from the forms that like molecules took on like faces."}, "known_errors": ["This sort of step hasn't been checked against measurements. Where 17 of our saddles' energies from the gas were set against experiments, mostly for small molecules on silicon and metals, r²SCAN+rVV10 was off by 0.38 eV on average (70% of their mean size), and too low in 16. On the same structures the error was 0.30 eV (55%) in rev-vdW-DF2, 0.28 eV (51%) in RPBE.", "On our structures, mostly of non-metals, VASP's single points repeated 133 of r²SCAN+rVV10's barriers to 0.008 eV on average (1% of their mean size), and 159 reaction energies to 0.012 eV (1%). A finer k-mesh moved such values by under 0.01 eV on average (under 1%), and by 0.17 eV at most.", "Energies are electronic ones, extrapolated to no smearing, with no zero-point, thermal or entropy terms and no spin–orbit coupling. They hold for this slab and coverage, and the slab's size wasn't varied for this case."], "doubts": ["Some of these results are doubtful; see the notes after them."], "values": [{"quantity": "adsorption energy", "definition": "The energy with the molecule in the lowest place that was found, less that of the surface and the molecule apart, so it's negative where it binds. No path from the gas was calculated.", "eV": {"r²SCAN+rVV10": -1.53, "HSE06-D3(BJ)": -1.79, "rev-vdW-DF2": -1.21, "RPBE": -0.56}, "agreement": "The slab's 3 methods with dispersion agree on the sign, and span 0.58 eV, or 38% of r²SCAN+rVV10's value. RPBE, without dispersion, has the same sign as r²SCAN+rVV10."}], "states": {"about": "All of these are r²SCAN+rVV10's, unless a key names another method. An atom's number is its place in the cell, and a bonded neighbour is any atom within about 1.3 times the sum of the covalent radii, which at a saddle can be a mere contact. Bader's charges are left out where their basins were doubtful, and on a slab with covalent bonds between like atoms, where their signs can mislead. Löwdin's are on another scale, and are too positive by the electrons that their orbitals miss, as their mean shows. A slab's gap and edges are those of the whole thin slab at its k-points, surface states and underside included, so they aren't the material's own. Those points omit Γ, so they can overstate even the slab's gap, and serve only to compare states. Where a molecule has no bound empty level, its LUMO is a state of its box. The dipole is the whole cell's, and is positive where its positive end is on top.", "each": [{"state": "the surface", "formula": "In₄₄As₅₆H₂₄", "forms_relaxed_by_dft": 1, "loewdin_charges_e": {"mean of all atoms": 0.03}, "gap_eV": {"r²SCAN+rVV10": 1.1, "HSE06-D3(BJ)": 1.47}, "band_edges_from_the_vacuum_eV": {"r²SCAN+rVV10": {"highest_filled": -5.26, "lowest_empty": -4.15}, "HSE06-D3(BJ)": {"highest_filled": -5.45, "lowest_empty": -3.98}}, "dipole_e_Å": -0.65}, {"state": "P₂ in the gas", "formula": "P₂", "bonded_neighbours_Å": {"P1": "P2 1.89", "P2": "P1 1.89"}, "loewdin_charges_e": {"P1": 0.09, "P2": 0.09, "mean of all atoms": 0.09}, "homo_lumo_gap_eV": {"r²SCAN+rVV10": 4.07, "HSE06-D3(BJ)": 4.73}}, {"state": "P₂ on the surface", "formula": "In₄₄As₅₆P₂H₂₄", "forms_relaxed_by_dft": 13, "bonded_neighbours_Å": {"P125": "P126 2.03, As36 2.28, As32 2.31", "P126": "P125 2.03, In15 2.62"}, "loewdin_charges_e": {"P125": 0.31, "P126": -0.14, "mean of all atoms": 0.03}, "gap_eV": {"r²SCAN+rVV10": 0.95, "HSE06-D3(BJ)": 1.32}, "band_edges_from_the_vacuum_eV": {"r²SCAN+rVV10": {"highest_filled": -5.32, "lowest_empty": -4.37}, "HSE06-D3(BJ)": {"highest_filled": -5.52, "lowest_empty": -4.19}}, "dipole_e_Å": -0.82, "positions_Å": "In15 19.57 10.40 14.61; As32 15.32 8.74 13.35; As36 15.11 12.98 13.20; P125 15.80 10.93 13.94; P126 17.25 11.43 15.26"}]}, "notes_on_the_results": {"doubts": ["With the molecule on it, the slab's own As32–As36 parted, so the adsorption energy includes that opening."]}, "run_times": ["relaxations with the learned potential PET-MAD and D3(BJ), 2 runs (126 atoms): 210 to 265 s each on 8 vCPUs (AMD EPYC, Intel Xeon).", "r²SCAN+rVV10 relaxation in our DFT code, with the learned potential PET-MAD choosing the steps, 14 runs (124 to 126 atoms): 121 to 1,406 s each on 16 vCPUs (AMD EPYC, Intel Xeon).", "r²SCAN+rVV10 single point in our DFT code, with a search for lower electronic states, 14 runs (124 to 126 atoms): 195 to 1,135 s each on 16 vCPUs (AMD EPYC, Intel Xeon, Intel Xeon 6975P-C).", "rev-vdW-DF2 single point in our DFT code, with a search for lower electronic states, 2 runs (124 to 126 atoms): 213 to 226 s each on 16 vCPUs (AMD EPYC).", "RPBE single point in our DFT code, with a search for lower electronic states, 2 runs (124 to 126 atoms): 144 to 207 s each on 16 vCPUs (AMD EPYC, Intel Xeon).", "HSE06-D3(BJ) single point in our DFT code, with a search for lower electronic states, 2 runs (124 to 126 atoms): 40 s each on one H100.", "r²SCAN+rVV10 relaxation of a molecule in our DFT code, with the learned potential PET-MAD choosing the steps (2 atoms): 28 s on 8 vCPUs (AMD EPYC).", "r²SCAN+rVV10 single point of a molecule in our DFT code, with a search for lower electronic states (2 atoms): 30 s on 8 vCPUs (AMD EPYC).", "rev-vdW-DF2 single point of a molecule in our DFT code, with a search for lower electronic states (2 atoms): 19 s on 8 vCPUs (AMD EPYC).", "RPBE single point of a molecule in our DFT code, with a search for lower electronic states (2 atoms): 9 s on 8 vCPUs (AMD EPYC).", "HSE06-D3(BJ) single point of a molecule in our DFT code, with a search for lower electronic states (2 atoms): 15 s on 8 vCPUs (AMD EPYC).", "ωB97M-V single point of a molecule in our DFT code, with a search for lower electronic states (2 atoms): 36 s on 8 vCPUs (AMD EPYC)."]}